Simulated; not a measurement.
{"formula": "CaAg2F12", "space_group": "P-4m2", "property": "band gap under pressure", "method": {"name": "r²SCAN+rVV10, from cells of slightly less and more volume with the shape and atoms relaxed, at 0 K", "program": "dft", "known_error": "In our tests of r²SCAN on nine mostly stiff crystals without moments, the gap's dE/d ln V was on average 1.0 eV from the measured one and its dE/dP 7 meV per GPa, though a soft crystal's error per GPa can be many times that."}, "notes": ["Its molecules, chains or layers are only weakly bound to one another, so the modulus, and any slope per GPa, is rough.", "The remaining notes are on the crystal's structure and ground state.", "In our tests on oxides and fluorides of Cu or Ag that is beyond divalent, the gap in r²SCAN+rVV10 was typically 45 to 65% narrower than HSE06's, which may itself be too wide."], "caution": "Some of these results are doubtful; see the notes after them.", "structure": {"cell": {"a": 5.955, "c": 6.345}, "sites": [["Ag", "2g", 0, 0.5, 0.242], ["Ca", "1a", 0, 0, 0], ["F", "2g", 0, 0.5, 0.5366], ["F", "2g", 0, 0.5, 0.9432], ["F", "8l", 0.2092, 0.2594, 0.2301]], "relaxed_in": "r²SCAN+rVV10", "starting_structure": "a guess, made by putting other elements into another crystal's structure, and relaxing or resizing it with learned potentials"}, "values": {"gap_slope_with_pressure_meV_per_GPa": -73.2, "gap_slope_with_log_volume_eV": 1.47, "least_direct_gap_slope_with_log_volume_eV": 1.47, "hydrostatic_bulk_modulus_GPa": 20.0}, "ground_state": {"method": "r²SCAN+rVV10", "program": "dft", "energy_above_hull_meV_per_atom": 55, "band_gap_eV": 1.39, "magnetic_order": "none"}, "notes_on_the_results": {"notes": ["With 2% less and more volume (steps of 0.02 in ln V), and the shape and atoms relaxed, the pressure changes by +0.44 and −0.36 GPa, which is a bulk modulus of 20.0 GPa. Each 1% of volume changes a by 0.29% and c by 0.43%.", "The r²SCAN+rVV10 gap changes by −30 meV when squeezed and by +28 meV when stretched, so dE/d ln V is 1.47 eV and dE/dP is −73.2 meV per GPa.", "The gap stays direct, so the least direct gap has nearly the same slope.", "Its elastic constants didn't settle whether the structure is mechanically stable, and these results are for it with its symmetry kept."]}, "run_times": {"this_property": ["r²SCAN+rVV10 relaxation in a fixed cell, 7 runs (15 atoms, 192 k-points): from 10 s (1 step) to 17 s (5 steps) on 16 vCPUs (AMD EPYC), summing to 96 s.", "r²SCAN+rVV10 single point with band energies, 3 runs (15 atoms, bands at 52 k-points): from 9 s to 11 s (both of those: 48 k-points) on 16 vCPUs (AMD EPYC), summing to 30 s.", "Together these used 34 vCPU-minutes."]}}